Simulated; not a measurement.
{"formula": "In2AlMoO6", "space_group": "R3", "property": "altermagnetism and spin splitting", "method": {"name": "r²SCAN+U (U = 2.7 eV on Mo)", "program": "our DFT code", "known_error": "Its classing of a given order agreed with a second analysis for all 137 antiferromagnets in our tests, so it is as sure as the calculated order and structure."}, "notes": ["The remaining notes are on the crystal's structure and ground state.", "In r²SCAN+U, our DFT code puts Mo₂O₃, of which our lists have no measured sample, 0.2 eV per Mo below a mixture of Mo and MoO₂, with the metal at its fitted energy. VASP, whose U acts on other orbitals, puts it 0.1 eV above. So the energy of a reaction in which trivalent Mo changes its valence is unsure by a few tenths of an eV per Mo, which can bear on the energy above the hull.", "The gap in r²SCAN+U may be too narrow, but a U on Mo or W can also open a gap in a crystal that is really a metal.", "r²SCAN+U can choose the wrong magnetic order, or give one to a crystal that really has none."], "structure": {"cell": {"a": 5.308, "c": 13.938}, "sites": [["In", "3a", 0, 0, 0], ["In", "3a", 0, 0, 0.4982], ["Al", "3a", 0, 0, 0.7118], ["Mo", "3a", 0, 0, 0.2131], ["O", "9b", 0.0024, 0.3778, 0.4466], ["O", "9b", 0.061, 0.6882, 0.2873]], "relaxed_in": "r²SCAN+U (U = 2.7 eV on Mo)", "starting_structure": "a calculated one from the Alexandria database"}, "values": {"is_altermagnet": false, "largest_spin_moment_within_a_sphere_μB": 1.75}, "ground_state": {"method": "r²SCAN+U", "program": "our DFT code", "energy_above_hull_meV_per_atom": 61, "magnetic_order": "antiferromagnetic"}, "notes_on_the_results": {"notes": ["In the calculated order, spins are opposed in 2/3 of the Mo–Mo pairs at 5.31 Å and in 1/3 at 5.57 Å. The real crystal's pattern can be another.", "It isn't an altermagnet, since a translation takes one spin's atoms to the other's, which makes the two spins' bands the same at every k-point. None of the orders that were searched is one."]}}